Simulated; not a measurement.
{"formula": "FeAl", "space_group": "P4/mmm", "property": "relaxed structure and ground state", "method": {"name": "HSEsol", "program": "dft", "in_general": "The crystal is relaxed with density functional theory in a plane-wave PAW code, using HSEsol, a hybrid of PBEsol with a quarter of exact exchange at short range, with spin. DFT starts from a learned potential's guess (PET-MAD or PET-OMat) where that lies near the starting structure, and from the starting structure too where the guess goes far. A few collinear magnetic orders are tried wherever a moment survives, and the relaxation keeps the starting symmetry unless such an order lowers it. All this is at 0 K, for perfectly ordered crystals, without zero-point energy, spin–orbit coupling, a Hubbard U or long-range dispersion forces. Here r²SCAN relaxes each crystal first and searches its magnetic orders. HSEsol then relaxes it again on a coarser k-mesh, and its energy is corrected to the usual mesh by the change that r²SCAN shows between the two. In HSE06, where we tested it, that leaves an error of about 2 meV per atom in an insulator, and up to 20 in a metal. Where both functionals give a crystal no moments and a gap of over 0.15 eV, and r²SCAN shows that the coarser mesh displaces its structure, that is corrected in the same way.", "caveats": ["In a magnetic alloy or element, HSEsol has several states of the d orbitals, and one of lower symmetry may lie below this one. In our tests in HSE06 one did in four of eight such metals, by 0.04 to 0.21 eV per atom.", "HSEsol keeps HSE06's screening length, which HSE06's authors chose partly by its agreement with 13 solids' measured band gaps."]}, "notes": ["HSEsol began from r²SCAN's result, and ran on a coarser k-mesh. Its energy is corrected to the usual mesh by the change that r²SCAN shows between the two, which in a metal leaves it uncertain by 5 to 20 meV per atom."], "structure": {"cell": {"a": 3.118, "c": 2.687}, "sites": [["Fe", "1a", 0, 0, 0], ["Al", "1d", 0.5, 0.5, 0.5]], "relaxed_in": "HSEsol", "starting_structure": "a measured one from the Crystallography Open Database", "before_relaxation": {"space_group": "Pm-3m", "cell": {"a": 2.91}, "sites": [["Fe", "1a", 0, 0, 0], ["Al", "1b", 0.5, 0.5, 0.5]]}}, "values": {"volume_Å3_per_atom": 13.06, "density_g_per_cm3": 5.27, "formation_energy_eV_per_atom": -0.163, "band_gap_eV": 0.0, "magnetic_order": "antiferromagnetic", "net_spin_moment_μB_per_formula_unit": 0.0, "largest_atomic_spin_moment_μB": 2.74}, "measured": ["Measured at an unlisted temperature, in space group Pm-3m: a = 2.910 Å (Makhlouf et al., Journal of Magnetism and Magnetic Materials 135, 257, 1994; COD 1541193). The relaxed volume is 6.0% larger. The relaxed crystal is less symmetric than the measured one: its cell's shape differs by strains of up to 9.9%."], "notes_on_the_results": {"notes": ["Relaxed FeAl: space group P4/mmm, 2 atoms in the primitive cell, 13.06 Å³ per atom, 5.27 g/cm³", "The crystal began in space group Pm-3m with 2 atoms in the primitive cell, and lost some of that symmetry.", "Neighbours: Fe has 8 Al at 2.58 Å and 2 Fe at 2.69 Å. Al has 8 Fe at 2.58 Å and 2 Al at 2.69 Å.", "Formation energy: −0.163 eV per atom, from ferromagnetic bcc Fe (space group Im-3m) and fcc Al (space group Fm-3m).", "Magnetism: antiferromagnetic, with no net moment. Spins are parallel out to 2.69 Å, and opposed in all of the Fe–Fe pairs at 3.12 Å and in all at 4.12 Å. The spins form alternating (110) layers, 2.2 Å apart. The moments within atomic spheres, whose radii are about 0.4 of each atom's shortest bond and so grow with it, are Fe ±2.74 μB. This order is the lowest that a search in r²SCAN found from 14 collinear starts. In r²SCAN itself, the best order with opposed spins lies 179 meV per Fe below parallel spins.", "A second start, with a U on the open shells, didn't converge in at least one of the states that were compared. So a lower state may have been missed, which can lie 0.2 eV per atom below this one. In a magnetic alloy or element, HSEsol has several states of the d orbitals, and one of lower symmetry may lie below this one. In our tests in HSE06 one did in four of eight such metals, by 0.04 to 0.21 eV per atom.", "r²SCAN had relaxed the crystal to 12.63 Å³ per atom.", "Band gap (HSEsol): none, so it is a metal."]}, "run_times": {"this_calculation": ["r²SCAN single point, 23 runs: from 2 s (2 atoms, 2,916 k-points, light settings) to 49 s (8 atoms, 864 k-points, spin-polarised, light settings) on 4 vCPUs, summing to 3.0 min.", "r²SCAN relaxation, 5 runs (spin-polarised): from 33 s (2 atoms, 4,000 k-points, 4 steps) to 46 s (2 atoms, 9,826 k-points, 2 steps) on 4 vCPUs, summing to 3.1 min.", "r²SCAN relaxation (4 atoms, 4,056 k-points, spin-polarised, 6 steps): 38 s on 16 vCPUs (AMD EPYC).", "HSEsol single point, 5 runs (spin-polarised): from 29 s (2 atoms, 2,048 k-points) to 68 s (4 atoms, 1,024 k-points) on 16 vCPUs, summing to 4.2 min.", "HSEsol single point, with its SCF unconverged, 2 runs (2 atoms, 2,048 k-points, spin-polarised): 10 to 12 s each on 16 vCPUs.", "HSEsol relaxation, 2 runs (spin-polarised): 3.6 min (2 atoms, 2,048 k-points, 7 steps) and 5.3 min (4 atoms, 1,024 k-points, 5 steps) on 16 vCPUs (AMD EPYC).", "Together these used 4.2 vCPU-hours."]}}